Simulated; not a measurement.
{"formula": "CdCr2S4", "space_group": "Fd-3m", "property": "the elastic constants, and the bulk, shear and Young's moduli, in a hybrid", "method": {"name": "small strains in a hybrid, starting from the crystal as relaxed in r²SCAN0", "program": "dft", "run_in": "r²SCAN0", "as_run": ["The DFT code strained the relaxed crystal in r²SCAN0. Its stresses aren't corrected for its coarse k-mesh, since r²SCAN may not hold this insulator's state."], "in_general": "The crystal is strained slightly along each independent direction, in the hybrid that relaxed it and its own magnetic order. Each cell's atoms are relaxed on a coarse k-mesh, and r²SCAN's change of stress on a fine one corrects for that, except in a magnetic or correlated insulator, or where a strain nearly closes r²SCAN's gap. The moduli are Hill's means at 0 K. The DFT code relaxes the crystal and each strained cell's atoms, and gives the stresses. Our own scripts combine them and fit the constants."}, "caution": "Some of these results are doubtful; see the notes after them.", "structure": {"origin_choice": 2, "cell": {"a": 10.272}, "sites": [["Cd", "8a", 0.125, 0.125, 0.125], ["Cr", "16d", 0.5, 0.5, 0.5], ["S", "32e", 0.2649, 0.2649, 0.2649]], "relaxed_in": "r²SCAN0", "starting_structure": "a measured one from the Crystallography Open Database"}, "values": {"bulk_modulus_in_GPa": 94, "shear_modulus_in_GPa": 38, "Young's_modulus_in_GPa": 100}, "notes_on_the_results": {"notes": ["The DFT code strained the relaxed crystal in r²SCAN0. Its stresses aren't corrected for its coarse k-mesh, since r²SCAN may not hold this insulator's state.", "Elastic constants in GPa (atoms relaxed under strains of about 1%): C₁₁ = 126, C₁₂ = 77.8, C₄₄ = 50.5.", "A polycrystal, by Hill's mean: bulk modulus 94.0 GPa, shear modulus 37.7 GPa, Young's modulus 99.7 GPa, Poisson's ratio 0.32."]}, "run_times": {"this_calculation": ["r²SCAN0 relaxation in a fixed cell for the elastic constants, 3 runs (14 atoms, 3×3×3 k-mesh, spin-polarised): from 53 s (1 step) to 6.4 min (5 steps) on 16 vCPUs, summing to 12 min."]}}